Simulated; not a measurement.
{"fragment": "AlH2(MeCp)", "formula": "AlC6H9", "abbreviations": {"MeCp": "methylcyclopentadienyl, C6H7"}, "face": "D0₂₃-ZrAl₃(110)", "about": "Part of a network of reactions for the thermal atomic layer deposition of ZrAl3 on itself. The slab was cut from the crystal at rev-vdW-DF2's lattice (a = 4.007, c = 17.296 Å), and is 8.6 Å thick, with its lowest 57% of atoms held and Al outermost. In rev-vdW-DF2 it had the lowest surface energy of 26 endings of 5 low-index faces that aren't polar, each in its smallest cell, at chemical potentials midway between those of the film's equilibria with its two neighbouring solids. In rev-vdW-DF2's tests of this slab with Cl, CO and an adatom, a finer k-mesh than the energies' moved an energy of adsorption by up to 0.03 eV (1.9%), a wider cell (where the site was the same) by 0.01 eV (0.7%), and more held layers by 0.05 eV (3.6%), where the percentages are of those energies' mean size. The film is taken to be this form of the crystal, though it may grow in another, or be amorphous.", "method": "Plane-wave PAW DFT. rev-vdW-DF2 made the structures and vibrations, from starts that learned potentials proposed, and r²SCAN+rVV10, optB88-vdW and RPBE are single points on those structures. optB88-vdW is close kin to rev-vdW-DF2, so their agreement shows little, and RPBE has no dispersion, so it binds large fragments too weakly. A star marks what is adsorbed. Each fragment is alone in its cell on a clean face, where a film that grows is crowded and rough. Energies are electronic, with no zero-point energy unless they say so. The slab is Al66Zr18, with its lowest 48 atoms held, in a cell of 1.47 nm² by 27.5 Å, with a dipole correction. Its k-mesh is 2×2 shifted for structures and 3×3 shifted for energies, which are extrapolated from a Gaussian smearing of 0.2 eV. Each energy had a search for lower electronic states. rev-vdW-DF2's also tested for a magnet, and the other methods have spin only where it found one. Free molecules and solids were relaxed in rev-vdW-DF2 too, in cells and meshes of their own, and each method has one cutoff for them and the slab. Atoms count as bonded within 1.22 times the sum of their covalent radii plus 0.1 Å, and hollows of different stacking aren't told apart. Wavenumbers are with the slab held still, so by the reduced mass the stretch of a bond to one of its atoms is too low, by up to about half where that atom is much the lighter.", "search": "The learned potential PET-MAD relaxed 112 starts, which were made by docking it at random sites. It then tried 96 changes to the lowest. Another learned potential relaxed 144 more starts. DFT relaxed 5 of the proposed structures.", "known_errors": ["Against 9 binding energies of H, O and small molecules on Ru, Rh and Ir, derived from measurements, the mean absolute error was 0.33 eV (29% of the mean size) in rev-vdW-DF2, 0.49 (43%) in r²SCAN+rVV10, 0.33 (29%) in optB88-vdW and 0.29 (25%) in RPBE. In rev-vdW-DF2, all of them were too strong. RPBE's error is mostly that of NH₃ and two alkanes, which it binds too weakly or not at all. In rev-vdW-DF2, 7 differences between them of over 0.2 eV (0.61 on average) were 25% off, and 100% had the right sign. So rev-vdW-DF2 missed our pass mark (0.2 eV and 25%, with differences under 50% off and 85% right in sign). Trends between faces are barely tested. No measured case had a halogen, a precursor or a large ligand, or was on Mo or a compound.", "In all 26 whole reactions that were checked against tabulated enthalpies (of metal halides, carbonyls and RuO₄), all four methods put the way from the gaseous precursor to the film too far uphill, by a mean 1.6 to 1.9 eV a molecule (47% to 57% of the mean size). Their spread doesn't show this error, and how it's shared among the steps is unknown.", "A random 75 early fragments were searched again, about three times as hard and from another seed. In rev-vdW-DF2 that found a state over 0.1 eV lower (3% of a mean formation energy) in 6 of them, by at most 0.8 eV. The larger ones among them had had about 50 to 65 starts on PET-MAD, where later ones have 112."], "first_starts_that_became_something_else_on_PET-MAD": {"AlH(MeCp)* + H*": 7, "AlH(MeCpH)*": 4, "Al(MeCp)* + 2 H*": 3, "AlH2(cyclo[C(CH3)CCHCHCH])* + H*": 1}, "adsorption_energy_eV": {"reaction": "AlH2(MeCp)(g) → AlH2(MeCp)*", "rev-vdW-DF2": -2.6, "r²SCAN+rVV10": -2.75, "optB88-vdW": -2.56, "RPBE": -1.55, "range": "1.20 eV, 51% of their mean size (0.19 eV without RPBE)", "signs": "agree"}, "formation_energy_eV": {"reaction": "Al(solid) + 6 CH4(g) → AlH2(MeCp)* + 7.5 H2(g)", "rev-vdW-DF2": 4.49, "r²SCAN+rVV10": 5.2, "optB88-vdW": 4.37, "RPBE": 6.3, "range": "1.93 eV, 38% of their mean size (0.83 eV without RPBE)", "signs": "agree"}, "desorption": {"about": "Whole, by detailed balance with an ideal gas, assuming that every collision sticks with no barrier, on 15 sites a nm². It may react sooner. The adsorbate's atoms vibrate harmonically on a rigid slab, with imaginary modes and those under 50 cm⁻¹ raised to that, which understates the entropy of what is loosely bound.", "°C": [200, 300, 400], "rev-vdW-DF2_zero_point_change_on_adsorbing_eV": 0.03, "free_energy_of_adsorption_at_10_Pa_eV": {"rev-vdW-DF2": [-1.14, -0.85, -0.55], "r²SCAN+rVV10": [-1.3, -1.0, -0.71], "optB88-vdW": [-1.11, -0.81, -0.52], "RPBE": [-0.09, 0.2, 0.5]}, "log10_rate_constant_per_s": {"rev-vdW-DF2": [-8.3, -3.6, -0.3], "r²SCAN+rVV10": [-9.9, -4.9, -1.5], "optB88-vdW": [-7.9, -3.3, -0.1], "RPBE": [2.9, 5.6, 7.5], "range": [12.8, 10.5, 9.0], "range_without_RPBE": [2.0, 1.6, 1.4]}}, "in_rev-vdW-DF2": {"bonded": "Al to 2 Al and 1 Zr; H to 1 Al (×2)", "bonds_to_the_slab_Å": {"Al1–Al(s)": [2.63, 2.64], "Al1–Zr(s)": [2.78], "H15–Al(s)": [1.77], "H16–Al(s)": [1.77]}, "own_bonds_Å": {"C2–C6": 1.49, "C6–C7": 1.4, "C7–C9": 1.44, "C9–C11": 1.39, "Al1–C13": 2.08, "C6–C13": 1.46, "C11–C13": 1.45, "Al1–H15": 1.8, "Al1–H16": 1.8}, "bader_charge_e": -1.24, "bader_charges_e": {"Al1": 1.17, "C2": 0.03, "C6": -0.06, "C7": -0.18, "C9": -0.15, "C11": -0.11, "C13": -0.49}, "work_function_eV": {"clean": 4.21, "with_it": 3.84}, "d_band_centre_of_the_bonded_atoms_when_clean_eV": 1.24, "largest_move_of_a_slab_atom_Å": 0.11, "wavenumbers_cm-1": "47 60 77 102 121 144 190 201 222 285 328 425 539 584 614 632 657 741 749 804 824 869 910 955 989 1008 1019 1041 1072 1101 1181 1214 1227 1268 1314 1360 1366 1411 1420 1436 1487 2924 2974 3004 3053 3098 3109 3122", "poses_and_their_eV_above_it_on_the_structures_mesh": [["Al to 2 Al and 1 Zr; H to 1 Al (×2)", 0.0], ["Al to 2 Al and 1 Zr; H to 1 Al (×2)", 0.07], ["Al to 2 Al and 1 Zr; H to 1 Al (×2)", 0.14], ["Al to 2 Al and 1 Zr; H to 1 Al (×2)", 0.28]], "structure_Å": "Al1 0.00 0.00 1.27; C2 -2.90 -0.82 3.11; H3 -3.93 -0.86 2.73; H4 -2.93 -0.97 4.20; H5 -2.35 -1.67 2.69; C6 -2.25 0.49 2.78; C7 -2.87 1.64 2.29; H8 -3.94 1.74 2.10; C9 -1.92 2.71 2.26; H10 -2.14 3.75 2.01; C11 -0.69 2.23 2.71; H12 0.22 2.80 2.84; C13 -0.84 0.81 3.00; H14 -0.24 0.29 3.74; H15 0.03 -1.75 1.72; H16 1.74 0.00 1.72; Zr(s) -0.23 0.20 -1.50; Al(s) 2.33 -0.25 0.07; Al(s) 0.27 -2.34 0.08"}, "run_times": ["a search for a fragment's poses with the learned potential PET-MAD (100 atoms): 1,203 s on 16 vCPUs (Intel Xeon).", "relaxations with a learned potential, and not DFT (100 atoms): 35 s on one shared H100.", "rev-vdW-DF2 relaxation of a slab, 6 runs (84 to 100 atoms): 34 to 398 s each on 16 vCPUs (AMD EPYC, Intel Xeon).", "rev-vdW-DF2 single point on a slab, with a search for lower electronic states, 3 runs (84 to 100 atoms): 20 to 343 s each on 16 vCPUs (AMD EPYC).", "r²SCAN+rVV10 single point on a slab, with a search for lower electronic states, 2 runs (84 to 100 atoms): 112 to 312 s each on 16 vCPUs (AMD EPYC, Intel Xeon).", "optB88-vdW single point on a slab, with a search for lower electronic states, 2 runs (84 to 100 atoms): 63 to 71 s each on 16 vCPUs (AMD EPYC, Intel Xeon).", "RPBE single point on a slab, with a search for lower electronic states, 2 runs (84 to 100 atoms): 30 to 78 s each on 16 vCPUs (AMD EPYC, Intel Xeon).", "rev-vdW-DF2 force constants of an adsorbate by finite differences in the DFT code, 3 runs (100 atoms): 364 to 1,338 s each on 16 vCPUs (AMD EPYC, Intel Xeon)."]}